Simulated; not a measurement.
{"formula": "Fe2Ni", "space_group": "P-3m1", "property": "electric field gradients and quadrupole couplings", "method": {"name": "r²SCAN", "program": "our DFT code", "known_error": "In our tests on 74 crystals, none a known magnet or with a U, 83 quadrupole couplings lay typically 10% from the measured ones, but small ones can be far off, and in four salts with nearly degenerate d orbitals Fe's Mössbauer splittings were mostly 1.6 to 3 times too large."}, "notes": ["The gradients are for atoms at rest. Vzz is the tensor's principal value of largest size. A coupling is the size of eQVzz/h, for the isotope's tabulated quadrupole moment Q (Stone, IAEA, INDC(NDS)-0833, 2021).", "The gradient at Ni is less sure than the known error says. In our repeats of gradients over 0.3 × 10²¹ V/m² that passed our other checks, our DFT code's and VASP's sizes differed by over a quarter at 17 of 48 sites of Ni and 12 of 44 of Ir, against 4% of all others.", "The gradients are those of the magnetic state, whose order, uneven filling of the orbitals or slight distortion can give a site a gradient or an asymmetry that the structure's symmetry forbids. Where it makes a site's atoms differ, the largest is given. An NQR line leaves out the hyperfine field of that order, which would split it.", "The remaining notes are on the crystal's structure and ground state.", "r²SCAN puts the magnetic metals Cr, Fe and Co too low in energy beside many of their compounds, so one that has been made can seem unstable, most of all where that element is among its competing phases.", "r²SCAN can give a metal moments that are too large, or that the real one lacks, and can choose the wrong order."], "caution": "Some of these results are doubtful; see the notes after them.", "values": {"sites": {"Fe": {"Vzz_1e21_V_per_m2": 0.72, "asymmetry": 0.0}, "Ni": {"Vzz_1e21_V_per_m2": -0.82, "asymmetry": 0.0, "Vzz_axis": "along c", "isotope": "61Ni", "quadrupole_coupling_size_MHz": 3.2, "highest_NQR_line_MHz": 1.6}}}, "structure": {"cell": {"a": 2.538, "c": 6.198}, "sites": [["Fe", "2d", "1/3", "2/3", 0.3278], ["Ni", "1a", 0, 0, 0]], "relaxed_in": "r²SCAN", "starting_structure": "a calculated one from the Materials Project"}, "ground_state": {"method": "r²SCAN", "program": "our DFT code", "energy_above_hull_meV_per_atom": 103, "magnetic_order": "ferromagnetic"}, "notes_on_the_results": {"notes": ["By Löwdin's projections, Ni's d orbitals hold 8.82 electrons, and dxy + dx²−y² − (dxz + dyz)/2 − dz² is +0.01, with z along the axis of Vzz. These counts move charge from anions to cations, so they compare only between sites with like neighbours, and to about 0.03 electron. A positive imbalance makes Vzz more positive, but uneven p orbitals, which aren't counted, often outweigh it.", "At Fe, a coarser mesh of k-points may change the gradient by up to a quarter, or by 0.04 × 10²¹ V/m² where it is small.", "The remaining notes are on the crystal's structure and ground state.", "Another structure of this formula, one from Alexandria in space group Cmcm, lies 65 meV per atom below the crystal."]}, "run_times": {"this_property": ["Our DFT code, r²SCAN single point with electric field gradients, 2 runs (3 atoms, spin-polarised): 51 s (11,979 k-points) and 2.4 min (30,375 k-points) on 16 vCPUs (Intel Xeon).", "Our DFT code, r²SCAN single point (3 atoms, 6,561 k-points, spin-polarised): 1.9 min on 4 vCPUs (Intel Xeon).", "Together these used 60 vCPU-minutes."]}}